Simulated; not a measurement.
{"fragment": "CH3CH(CH3)NCHCH", "formula": "C5H9N", "face": "NiSi(010)", "about": "Part of a network of reactions for the thermal atomic layer deposition of NiSi on itself. The slab was cut from the crystal at rev-vdW-DF2's lattice (a = 5.156, b = 3.364, c = 5.600 Å), and is 6.7 Å thick, with its lowest 40% of atoms held and Ni and Si outermost. In rev-vdW-DF2 its surface energy is 16% above that of the lowest face that was tried, (111), at chemical potentials midway between those of the film's equilibria with its two neighbouring solids. In rev-vdW-DF2's tests of this slab with Cl, CO and an adatom, a finer k-mesh than the energies' moved an energy of adsorption by up to 0.01 eV (0.9%), a wider cell (where the site was the same) by 0.05 eV (3.9%), and more held layers by 0.03 eV (2.3%), where the percentages are of those energies' mean size. Large adsorbates in the wide cell also shift the top atoms sideways, by up to 0.5 Å, which those tests don't cover. ", "method": "Plane-wave PAW DFT. rev-vdW-DF2 made the structures and vibrations, from starts that learned potentials proposed, and r²SCAN+rVV10, optB88-vdW and RPBE are single points on those structures. optB88-vdW is close kin to rev-vdW-DF2, so their agreement shows little, and RPBE has no dispersion, so it binds large fragments too weakly. A star marks what is adsorbed. Each fragment is alone in its cell on a clean face, where a film that grows is crowded and rough. Energies are electronic, with no zero-point energy unless they say so. The slab is Ni40Si40, with its lowest 32 atoms held, in a cell of 1.16 nm² by 25 Å, with a dipole correction. Its k-mesh is 2×2 shifted for structures and 3×3 shifted for energies, which are extrapolated from a Gaussian smearing of 0.2 eV. Each energy had a search for lower electronic states. rev-vdW-DF2's also tested for a magnet, and the other methods have spin only where it found one. Free molecules and solids were relaxed in rev-vdW-DF2 too, in cells and meshes of their own, and each method has one cutoff for them and the slab. Atoms count as bonded within 1.22 times the sum of their covalent radii plus 0.1 Å, and hollows of different stacking aren't told apart. Wavenumbers are with the slab held still, so by the reduced mass the stretch of a bond to one of its atoms is too low, by up to about half where that atom is much the lighter.", "search": "The learned potential PET-MAD relaxed 112 starts, which were made by docking it at random sites. It then tried 96 changes to the lowest. Another learned potential relaxed 144 more starts. DFT relaxed 5 of the proposed structures.", "known_errors": ["Against 9 binding energies of H, O and small molecules on Ru, Rh and Ir, derived from measurements, the mean absolute error was 0.33 eV (29% of the mean size) in rev-vdW-DF2, 0.49 (43%) in r²SCAN+rVV10, 0.33 (29%) in optB88-vdW and 0.29 (25%) in RPBE. In rev-vdW-DF2, all of them were too strong. RPBE's error is mostly that of NH₃ and two alkanes, which it binds too weakly or not at all. In rev-vdW-DF2, 7 differences between them of over 0.2 eV (0.61 on average) were 25% off, and 100% had the right sign. So rev-vdW-DF2 missed our pass mark (0.2 eV and 25%, with differences under 50% off and 85% right in sign). Trends between faces are barely tested. No measured case had a halogen, a precursor or a large ligand, or was on Mo or a compound.", "A random 75 early fragments were searched again, about three times as hard and from another seed. In rev-vdW-DF2 that found a state over 0.1 eV lower (3% of a mean formation energy) in 6 of them, by at most 0.8 eV. The larger ones among them had had about 50 to 65 starts on PET-MAD, where later ones have 112."], "first_starts_that_became_something_else_on_PET-MAD": {"cyclo[CHCHN(CH(CH3)2)]*": 1}, "formation_energy_eV": {"reaction": "5 CH4(g) + NH3(g) → CH3CH(CH3)NCHCH* + 7 H2(g)", "rev-vdW-DF2": 3.16, "r²SCAN+rVV10": 3.46, "optB88-vdW": 3.07, "RPBE": 5.1, "range": "2.03 eV, 55% of their mean size (0.39 eV without RPBE)", "signs": "agree"}, "in_rev-vdW-DF2": {"bonded": "C to 1 Ni and 1 Si; N to 1 Si", "bonds_to_the_slab_Å": {"C1–Si(s)": [1.85], "C1–Ni(s)": [2.26], "N5–Si(s)": [1.81]}, "own_bonds_Å": {"C1–C3": 1.4, "C3–N5": 1.34, "N5–C6": 1.49, "C6–C8": 1.52, "C6–C12": 1.53}, "bader_charge_e": -1.3, "bader_charges_e": {"C1": -0.81, "C3": 0.5, "N5": -1.44, "C6": 0.32, "C8": 0.02, "C12": 0.02}, "work_function_eV": {"clean": 5.01, "with_it": 4.15}, "d_band_centre_of_the_bonded_atoms_when_clean_eV": -1.77, "largest_move_of_a_slab_atom_Å": 0.19, "poses_and_their_eV_above_it_on_the_structures_mesh": [["C to 1 Ni and 1 Si; N to 1 Si", 0.0], ["C to 1 Si; N to 1 Si", 0.05], ["C to 1 Si; N to 1 Si", 0.1], ["C to 1 Ni and 1 Si; N to 1 Si", 0.17]], "structure_Å": "C1 0.00 0.00 1.65; H2 0.68 -0.51 2.34; C3 -0.73 1.02 2.25; H4 -0.50 1.25 3.30; N5 -1.72 1.76 1.73; C6 -2.47 2.68 2.64; H7 -3.07 3.33 1.96; C8 -1.57 3.60 3.45; H9 -1.03 3.06 4.25; H10 -0.83 4.10 2.81; H11 -2.18 4.37 3.94; C12 -3.46 1.89 3.50; H13 -4.12 1.28 2.86; H14 -4.08 2.57 4.09; H15 -2.92 1.21 4.18; Si(s) -0.18 -0.78 -0.02; Ni(s) 1.31 0.94 0.07; Si(s) -2.31 1.80 0.02"}, "run_times": ["a search for a fragment's poses with the learned potential PET-MAD (95 atoms): 1,273 s on 16 vCPUs (Intel Xeon).", "relaxations with a learned potential, and not DFT (95 atoms): 40 s on one shared H100.", "rev-vdW-DF2 relaxation of a slab, 6 runs (80 to 95 atoms): 40 to 779 s each on 16 vCPUs (AMD EPYC, Intel Xeon).", "rev-vdW-DF2 single point on a slab, with a search for lower electronic states, 4 runs (80 to 95 atoms): 38 to 545 s each on 16 vCPUs (AMD EPYC, Intel Xeon).", "r²SCAN+rVV10 single point on a slab, with a search for lower electronic states, 2 runs (80 to 95 atoms): 311 to 477 s each on 16 vCPUs (Intel Xeon).", "optB88-vdW single point on a slab, with a search for lower electronic states, 2 runs (80 to 95 atoms): 35 to 55 s each on 16 vCPUs (AMD EPYC).", "RPBE single point on a slab, with a search for lower electronic states, 2 runs (80 to 95 atoms): 28 to 90 s each on 16 vCPUs (AMD EPYC, Intel Xeon).", "rev-vdW-DF2 force constants of an adsorbate by finite differences in the DFT code, 3 runs (95 atoms): 588 to 1,322 s each on 16 vCPUs (AMD EPYC, Intel Xeon)."]}